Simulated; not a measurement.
{"property": "formation energy and charge levels of a defect in a 2D semiconductor or insulator", "host": "monolayer WSe₂ (2H)", "formula": "WSe2", "defect": "an adatom of Ir", "symbol": "Ir_ad", "series": ["Adatoms on monolayer WSe₂, with what is put in changing", "Monolayers with Ir as an adatom, with the host changing"], "method": "Plane-wave PAW DFT in our DFT code, on a free-standing monolayer that repeats only in its plane, with no symmetry and no vibrations. r²SCAN+rVV10 made 96 rough relaxations in a cell of 48 sites at one k-point, from different sites, remade bonds, random moves and net spins, and from the lowest neutral shapes among 120 relaxations in a learned potential. The search had no starts from the learned potential PET-MAD. In 3,051 other cases its starts gave a neutral form over 0.1 eV (4% of a typical gap) below the other first starts' in 1.0%, and such a form of another defect in 2.4%. That test covered only neutral states. r²SCAN+rVV10 relaxed the lowest few at each charge in the main cell of 108 sites at Γ, and HSE06, which has no dispersion here, relaxed the lowest few of those, and each charge's shape at the next. r²SCAN+rVV10 also tried HSE06's lowest. rev-vdW-DF2 relaxed only r²SCAN+rVV10's lowest, or failing that HSE06's. Each of these three functionals has its own lattice, which is held. Forces were brought under 0.025 eV/Å. The charges from −2 to +2 were tried. The screened hybrid is a single point on HSE06's structure. It is r²SCAN with a share of exact exchange that follows the sheet's calculated screening, from 6% at short range to 100% at long range. Spin–orbit coupling is only in the values that name it, which are single points with any moment along the normal. Each listed charge's lowest state in the main cell was tested by our DFT code's search for lower electronic states. A charged cell is corrected to a lone defect by our own form of the dielectric-slab correction (after Komsa and others, Phys. Rev. X 4, 031044), with r²SCAN+rVV10's static polarisabilities and the far atoms' potentials.", "lab_check_and_known_error": "This kind missed its lab check for levels, sites and ionisation energies, and passed it for the type of doping. The levels were measured by tunnelling in Mo and W dichalcogenides on substrates, while these sheets are free, and are themselves uncertain by 0.1 to 0.35 eV. With spin–orbit shifts added, HSE06's one-electron levels missed 21 measured depths by 0.30 eV on average (14% of the gap, against a mark of 10%), mostly by being shallower, and ordered 87% of clearly different pairs rightly. Its charge transition levels missed 12 by 0.29 eV (15%), the screened hybrid's by 0.27 (14%), and both ordered only 55% rightly. HSE06 had the measured type of doping in 24 of 26 cases, and the site, shape or spin in 10 of 14, some of them measured on thicker crystals, and two hosts' ionisation energies missed by 3% on average. Before doubtful measurements were set aside those were 25 of 29, 10 of 15 and, for three hosts, 6%. No formation energy was checked against a measurement. In r²SCAN+rVV10, and mostly in Mo and W dichalcogenides, a cell about twice as large moved formation energies and levels by 0.02 eV on average (under 1% of the mean energy or gap), though a shallow carrier's can move by 0.2. In that functional VASP repeated 49 formation energies to 0.02 eV on average (0.7% of their mean size), and 99 levels to under 0.01 eV (0.3% of the gap). In 59 cases from across this kind, a search with three times the starts found an HSE06 state that was over 0.1 eV lower (4% of a typical gap) at 10 of 195 charges, by up to 0.85 eV, though at none in a Mo or W dichalcogenide.", "definitions": "A defect counts as named while its guests stay near their sites and no other atom leaves its own by most of a bond. Other defects of the same atoms, such as swaps, weren't searched in full. Charge transition levels are thermodynamic, between the lowest shapes and spins found at each charge, and include the weakly screened energy of charging a sheet in vacuum. Of the band gaps, only the screened hybrid's and G₀W₀'s have that energy too, so a level just beyond another method's edge (a negative depth) can be inside a free sheet's gap. The screened hybrid's depths can be a few tenths of an eV too large, as its gap is mostly wider than G₀W₀'s and lacks spin–orbit coupling. A substrate or a dielectric would narrow the gap, and make donors and acceptors shallower. A carrier spreads over the cell if its mean weight on the outer half of the atoms is over 60% of that on all. A charge that is only such a carrier isn't counted, and a method that doesn't hold a charge has no value for its levels. A defect that is positive at mid-gap acts as a donor, and one that is negative as an acceptor, while a neutral one may still be a deep trap. There two charges are given where a level lies within 0.1 eV, and a neutral defect's spread carrier counts as given up. The screening length is 2π times the in-plane polarisability. One-electron levels are Kohn–Sham eigenvalues above that method's valence band, aligned by the far atoms with no charge correction. They're among the ten bands on either side of the last filled one, less those that spread over the cell. Without spin or spin–orbit coupling each holds two electrons. HSE06's solid reservoirs have r²SCAN+rVV10's cells, which are scaled to its own minimum unless they hold layers, chains or molecules. In a limit that is rich in one of the host's elements, the monolayer sets the other's, and no further compound is considered. A method in which the monolayer is unstable against its elements has no such limits. Heights count from the bent sheet, and nearest atoms are in Å from the defect's middle, with z along the normal. Moments are Hirshfeld's. A small v is a vacancy.", "notes": ["HSE06 suits metals poorly, so its formation energies that rest on metallic Ir are less sure, though the levels don't rest on that. In HSE06, r²SCAN+rVV10 and rev-vdW-DF2 that metal has a cohesion of about 6.4, 7.6 and 7.7 eV an atom.", "In HSE06 and r²SCAN+rVV10 neutral Ir_ad is metastable, since the same atoms are lower as another defect, which is described at the end. No barrier between them was calculated, and no other neutral value is of that form.", "At the charge +2, HSE06 didn't hold a further hole at the defect.", "In r²SCAN+rVV10 the level to the charge -2 lies well inside the conduction band, and isn't listed."], "host_values": {"lattice_constants_Å": {"HSE06": [3.287], "r²SCAN+rVV10": [3.299], "rev-vdW-DF2": [3.304]}, "bonds_in_HSE06_Å": {"W–Se": [2.52]}, "band_gap_eV": {"HSE06": 2.08, "screened hybrid": 2.58, "r²SCAN+rVV10": 1.7, "rev-vdW-DF2": 1.6, "r²SCAN+rVV10 with spin–orbit coupling": 1.41, "G₀W₀ from r²SCAN, on HSE06's structure": 2.35}, "valence_band_from_the_vacuum_eV": {"HSE06": -5.47, "screened hybrid": -5.77, "r²SCAN+rVV10": -5.34, "rev-vdW-DF2": -5.31, "r²SCAN+rVV10 with spin–orbit coupling": -5.09}, "static_screening_length_in_r²SCAN+rVV10_Å": 44.1, "formation_energy_eV_per_formula_unit": {"HSE06": -1.94, "r²SCAN+rVV10": -1.62, "rev-vdW-DF2": -1.48}}, "formation_energy_when_neutral_eV": {"caution": "Some of these results are doubtful; see the notes after them.", "from fcc Ir": {"HSE06": 4.59, "r²SCAN+rVV10": 5.02, "rev-vdW-DF2": 4.85}, "notes_on_the_results": {"caution": ["At the charge 0 the same atoms were 0.6 eV lower as another defect, in HSE06, which isn't counted."]}}, "energy_released_as_the_free_neutral_atom_joins_the_sheet_eV": {"HSE06": 1.85, "r²SCAN+rVV10": 2.55, "rev-vdW-DF2": 2.85}, "charge_with_the_Fermi_level_at_mid_gap": {"HSE06": "0", "screened hybrid": "0", "r²SCAN+rVV10": "0", "rev-vdW-DF2": "0"}, "charges_stable_within_the_gap": {"HSE06": [1, 0, -1], "screened hybrid": [1, 0, -1]}, "charge_transition_levels": [{"transition": "(+1/0)", "caution": "Some of these results are doubtful; see the notes after them.", "from_the_vacuum_eV": {"HSE06": -5.21, "screened hybrid": -5.25, "r²SCAN+rVV10": -5.27, "rev-vdW-DF2": -5.39, "r²SCAN+rVV10 with spin–orbit coupling": -5.23}, "above_the_valence_band_eV": {"HSE06": 0.27, "screened hybrid": 0.52, "r²SCAN+rVV10": 0.07, "rev-vdW-DF2": -0.07, "r²SCAN+rVV10 with spin–orbit coupling": -0.14}, "below_the_conduction_band_eV": {"HSE06": 1.81, "screened hybrid": 2.06, "r²SCAN+rVV10": 1.63, "rev-vdW-DF2": 1.67, "r²SCAN+rVV10 with spin–orbit coupling": 1.55}, "notes_on_the_results": {"caution": ["At the charge 0 the same atoms were 0.6 eV lower as another defect, in HSE06, which isn't counted."]}}, {"transition": "(0/-1)", "caution": "Some of these results are doubtful; see the notes after them.", "from_the_vacuum_eV": {"HSE06": -4.11, "screened hybrid": -4.2, "r²SCAN+rVV10": -4.26, "rev-vdW-DF2": -4.4, "r²SCAN+rVV10 with spin–orbit coupling": -4.21}, "above_the_valence_band_eV": {"HSE06": 1.36, "screened hybrid": 1.57, "r²SCAN+rVV10": 1.09, "rev-vdW-DF2": 0.91, "r²SCAN+rVV10 with spin–orbit coupling": 0.88}, "below_the_conduction_band_eV": {"HSE06": 0.72, "screened hybrid": 1.01, "r²SCAN+rVV10": 0.61, "rev-vdW-DF2": 0.69, "r²SCAN+rVV10 with spin–orbit coupling": 0.53}, "notes_on_the_results": {"caution": ["At the charge 0 the same atoms were 0.6 eV lower as another defect, in HSE06, which isn't counted."]}}], "agreement_of_the_methods": "HSE06, r²SCAN+rVV10 and rev-vdW-DF2 agree on the sign of the formation energy from the elements, and span 0.43 eV, or 9% of the largest. HSE06, screened hybrid, r²SCAN+rVV10 and rev-vdW-DF2 agree on its charge at mid-gap. From the vacuum, the 4 functionals' (+1/0) levels span 0.18 eV, or 9% of HSE06's gap. From the vacuum, the 4 functionals' (0/-1) levels span 0.29 eV, or 14% of HSE06's gap.", "states": [{"charge": 1, "method": "HSE06", "net_spin_μB": 2, "structure": "One Ir lies 1.20 Å beyond the sheet's outer plane of atoms, in line with a site of W along the normal, with 3 Se at 2.38 Å and 1 W at 2.79 Å.", "largest_moments_μB": ["Ir 1.31", "W 0.34"], "Bader_charges_e": ["Ir +0.08"], "one_electron_levels_in_the_gap_eV": {"HSE06": ["1.50: up, empty, 46% on Ir, 30% on W, 24% on Se", "0.94 (×2): down, empty, 44% on Ir, 32% on W, 24% on Se", "1.95: down, empty, 35% on Ir, 35% on W, 29% on Se"], "r²SCAN+rVV10 with spin–orbit coupling": ["0.20: empty", "0.27: empty", "0.89: empty", "1.28: empty"]}, "charge_correction_eV": 0.81, "nearest_atoms": ["Ir 0.00 0.00 2.94", "Se 0.00 2.10 1.81", "Se 1.82 -1.05 1.81", "Se -1.82 -1.05 1.81", "W 0.00 0.00 0.15"]}, {"charge": 0, "method": "HSE06", "net_spin_μB": 1, "structure": "One Ir lies 1.14 Å beyond the sheet's outer plane of atoms, in line with a site of W along the normal, with 3 Se at 2.35 Å and 1 W at 2.72 Å.", "largest_moments_μB": ["Ir 0.69", "W 0.16"], "Bader_charges_e": ["Ir -0.14"], "one_electron_levels_in_the_gap_eV": {"HSE06": ["0.13: up, filled, 40% on W, 33% on Ir, 27% on Se", "2.01: up, empty, 35% on Ir, 35% on W, 30% on Se", "0.06: down, filled, 40% on W, 35% on Se, 24% on Ir", "0.31: down, filled, 41% on Ir, 33% on W, 26% on Se", "1.34: down, empty, 41% on Ir, 34% on W, 25% on Se"], "r²SCAN+rVV10 with spin–orbit coupling": ["0.07: filled", "0.20: filled", "0.55: empty", "1.28: empty"]}, "nearest_atoms": ["Ir 0.00 0.00 2.88", "Se -0.03 2.08 1.81", "Se 1.78 -1.11 1.83", "Se -1.81 -1.09 1.83", "W -0.01 -0.01 0.16"]}, {"charge": -1, "method": "HSE06", "net_spin_μB": 0, "structure": "One Ir lies 1.10 Å beyond the sheet's outer plane of atoms, in line with a site of W along the normal, with 3 Se at 2.32 Å and 1 W at 2.70 Å.", "Bader_charges_e": ["Ir -0.32"], "one_electron_levels_in_the_gap_eV": {"HSE06": ["0.36: filled, 37% on W, 36% on Se, 27% on Ir", "0.65 (×2): filled, 42% on Ir, 32% on W, 26% on Se"], "r²SCAN+rVV10 with spin–orbit coupling": ["0.17 (×2): filled", "0.46 (×2): filled", "0.54 (×2): filled"]}, "charge_correction_eV": 0.76, "nearest_atoms": ["Ir 0.00 0.00 2.83", "Se 0.00 2.08 1.82", "Se 1.80 -1.04 1.82", "Se -1.80 -1.04 1.82", "W 0.00 0.00 0.13"]}], "lowest_neutral_shapes_of_the_search": [{"method": "r²SCAN+rVV10, roughly, in the small cell", "above_the_lowest_eV": 0.0, "net_spin_μB": 1, "structure": "One Ir lies 1.10 Å beyond the sheet's outer plane of atoms, in line with a site of W along the normal, with 3 Se at 2.34 Å and 1 W at 2.71 Å."}, {"method": "r²SCAN+rVV10, roughly, in the small cell", "above_the_lowest_eV": 0.91, "net_spin_μB": 3, "structure": "One Ir lies 1.81 Å beyond the sheet's outer plane of atoms, in a hollow, with 3 Se at 2.58 Å."}, {"method": "r²SCAN+rVV10, roughly, in the small cell", "above_the_lowest_eV": 0.95, "net_spin_μB": 1, "structure": "One Ir lies 2.14 Å beyond the sheet's outer plane of atoms, in line with a site of Se along the normal, with 1 Se at 2.21 Å."}], "the_same_neutral_atoms_as_another_defect": {"lower_by_eV": {"HSE06": 0.58, "r²SCAN+rVV10": 1.08}, "method": "HSE06", "net_spin_μB": 1, "structure": "One Se lies 2.00 Å outwards and 0.10 Å sideways from a site of Se, with 1 Ir at 2.22 Å. From it, that site's other neighbours are 3 W at 4.11 and 4.25 (×2) Å. One Ir lies 0.20 Å inwards and 0.15 Å sideways from a site of Se, with 2 Se at 2.22 and 2.94 Å and 3 W at 2.50 (×2) and 2.59 Å."}, "run_times": ["r²SCAN+rVV10 single point in our DFT code (48 atoms): 18 s on 4 vCPUs (AMD EPYC).", "r²SCAN+rVV10 rough relaxations of the search, up to eight in turn, in our DFT code, 18 runs (49 atoms): 98 to 5,477 s each on 4 vCPUs (AMD EPYC 9755).", "relaxations with a learned potential, and not DFT (49 atoms): 4 s on one shared H100.", "r²SCAN+rVV10 single point in our DFT code, 5 runs (108 to 109 atoms): 47 to 274 s each on 16 vCPUs (AMD EPYC, AMD EPYC 9755).", "r²SCAN+rVV10 relaxation in our DFT code, 11 runs (109 atoms): 164 to 626 s each on 16 vCPUs (AMD EPYC 9755, Intel Xeon 6975P-C).", "HSE06 single point in our DFT code (108 atoms): 14 s on one H200.", "HSE06 relaxation in our DFT code, 5 runs (109 atoms): 20 to 30 s each on one H100.", "r²SCAN+rVV10 search for a lower electronic state in our DFT code, 4 runs (109 atoms): 520 to 1,178 s each on 16 vCPUs (AMD EPYC 9755, Intel Xeon 6975P-C).", "HSE06 search for a lower electronic state in our DFT code, 4 runs (109 atoms): 41 to 68 s each on one H100.", "screened hybrid single point in our DFT code (108 atoms): 36 s on one H200.", "screened hybrid single point with a search for a lower electronic state in our DFT code, 3 runs (109 atoms): 65 to 211 s each on one H100.", "rev-vdW-DF2 single point in our DFT code (108 atoms): 27 s on 16 vCPUs (AMD EPYC).", "rev-vdW-DF2 relaxation with a search for a lower electronic state in our DFT code, 3 runs (109 atoms): 138 to 432 s each on 16 vCPUs (AMD EPYC 9755).", "r²SCAN+rVV10 spin–orbit single point in our DFT code (108 atoms): 15 s on one H200.", "r²SCAN+rVV10 spin–orbit single point with a search for a lower electronic state in our DFT code, 3 runs (109 atoms): 34 to 60 s each on one H100."]}